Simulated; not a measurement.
{"formula": "Mg14HfAl", "space_group": "Amm2", "property": "optical response and colour of a metal", "method": {"name": "r²SCAN", "program": "dft", "known_error": "In our tests on 21 metals, its reflectance near 633 nm missed the measured one by 4 percentage points in the median, but by 19 to 28 in copper, TiN and AuAl₂, and in an earlier test by 38 in VN."}, "notes": ["The spectrum is that of independent particles, without local fields or spin–orbit coupling. The free electrons' damping isn't calculated, but taken as 0.1 eV. The transitions between bands are smeared by 0.1 eV, and their lifetimes, which would smooth peaks and dips, are left out.", "A reflectance is a flat surface's at normal incidence, and the colour is that of its mirror reflection in daylight. They and ε are means over polarisations. The film is free-standing and has that mean ε, and the sunlight is AM1.5G. The sphere is far smaller than the wavelength, and a value for a range is a mean over photon energy.", "The lowest plasmon is taken as the first energy at which ε₁ rises through zero with an ε₂ under 2, or under 5 if that zero is sharp. The strongest peak of energy loss can lie far higher. Over 8 eV ε₁ often grazes zero, so the plasmon can be many eV wide, and another zero could have counted. Its energy hasn't been tested against measurement."], "caution": "The crystal's structure or ground state is in some doubt; see the notes after the results.", "structure": {"cell": {"a": 10.168, "b": 6.173, "c": 11.112}, "sites": [["Mg", "2a", 0, 0, 0.0005], ["Mg", "2a", 0, 0, 0.5], ["Mg", "4c", 0.2497, 0, 0.661], ["Mg", "4c", 0.2581, 0, 0.1591], ["Mg", "4d", 0, 0.2481, 0.25], ["Mg", "4e", 0.5, 0.2475, 0.7533], ["Mg", "8f", 0.2542, 0.2472, 0.4141], ["Hf", "2b", 0.5, 0, 0.5045], ["Al", "2b", 0.5, 0, 0.997]], "relaxed_in": "r²SCAN", "starting_structure": "a calculated one from the Alexandria database"}, "values": {"unscreened_plasma_energy_of_free_electrons_eV": 4.14, "least_unscreened_plasma_energy_over_polarisations_eV": 3.62, "polarisation_of_plasmon_and_onset": "along c", "lowest_plasmon_eV": 11.62, "interband_onset_eV": null, "reflectance_percent": {"450 nm": 79, "550 nm": 79, "633 nm": 80, "650 nm": 80}, "permittivity_at_633_nm": {"ε1": -25, "ε2": 19}, "interband_ε2": {"0.5 eV": 165, "0.75 eV": 107, "1 eV": 64, "1.25 eV": 47, "1.5 eV": 33, "2 eV": 17, "3 eV": 7.0, "5 eV": 1.3}, "plasmonic_quality_−ε1/ε2_at_633_nm": 1.3, "colour_CIELAB": {"L*": 91, "a*": 1, "b*": 0, "C*": 1}, "sunlight_absorbed_by_an_opaque_piece_percent": 20, "daylight_through_a_10_nm_film_percent": 20, "width_of_hyperbolic_range_eV": 0.0, "absorption_of_a_small_sphere_in_water_um2_per_um3": {"400 to 700 nm": 9.6, "700 to 1350 nm": 2.2}, "mean_interband_ε2_from_800_to_2500_nm": 77}, "ground_state": {"method": "r²SCAN", "program": "dft", "energy_above_hull_meV_per_atom": 85, "magnetic_order": "none"}, "notes_on_the_results": {"notes": ["The free electrons' plasma energy is 4.14 eV (3.6 along a, 4.4 along b and 4.4 along c). The plasmon is given for light polarised along c, where the crystal conducts best. With the transitions between bands, the lowest plasmon lies at 11.62 eV, where that polarisation's ε₁ rises through zero and ε₂, with the free electrons' part, is 0.13.", "For light polarised along c, the ε₂ of the transitions between bands is already over 1 at 0.3 eV, the lowest energy that is looked at, so no onset is given. A clear window, in which it stays under 1 just above the plasmon, is looked for only where the plasmon lies under 5 eV.", "At 633 nm, depending on the polarisation, it reflects 84% along a, 78% along b and 78% along c, a contrast of 6 points.", "The absorption of a small sphere of it in water has no strong, clear peak between 0.5 and 5 eV, but rises to 225 μm² per μm³ by 5 eV. The sphere's plasmon needs ε₁ near −3.5 and a small ε₂.", "The remaining notes are on the crystal's structure and ground state.", "Learned potentials relaxed some other structures of this formula and put them higher, and DFT didn't calculate them, so one may still be lower."]}, "run_times": {"this_property": ["r²SCAN single point with independent-particle optics (16 atoms, 180 k-points, 90-point k-mesh for the optics, 194 bands, k·p interpolation between the k-points): 82 s on 16 vCPUs (Intel Xeon)."]}}